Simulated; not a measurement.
{"formula": "Sc11Ni4Cu9", "space_group": "Cmmm", "property": "orbital make-up of the electronic states", "method": {"name": "r²SCAN, with Löwdin's projections of the states", "program": "our DFT code", "known_error": "In our tests on 61 crystals, our DFT code and VASP agreed within 0.05 eV on a centre and 1 point on a share nine times in ten, but another choice of orbitals often changes a share by 10 to 60% of itself, and typically moves a centre by 0.1 eV, or by 0.3 for an early metal's d and 0.7 for a metal's p."}, "notes": ["Our DFT code projects the states on free atoms' orbitals, made orthogonal by Löwdin's method, and our own script averages over energy, so counts and shares are approximate.", "A shell's centre is the mean energy of the middle 80% of its filled states, over all its element's atoms, and its marks are the means around their 10% and 90% points. Its count includes its share of the bonds, so a formally empty shell has one too.", "Energies are from the Fermi level, and states are counted down to −12 eV, or −17 for Sc 3d. A shell may have gaps between its marks, so its centre is a mean and needn't be a level. Weight in a distant band can pull a mark far out, and the centre too.", "Densities of states are of both spins, and are converged to about 5%, except beside narrow peaks and in dips. Those at the Fermi level are averaged over about 0.1 eV, so beside a steep edge they take in its tail.", "The rest of the states lies in shells that aren't named, such as most elements' outer s, or in no orbital, as between the atoms. Most metals' empty p shells aren't projected on, so their neighbours' counts and shares take in part of that weight.", "The d shell of Sc is wide enough to take in part of the neighbours' states, so its weight in the filled states and at the Fermi level can be too high."], "structure": {"cell": {"a": 12.737, "b": 18.939, "c": 3.234}, "sites": [["Sc", "2a", 0, 0, 0], ["Sc", "4g", 0.2752, 0, 0], ["Sc", "4i", 0, 0.1711, 0], ["Sc", "4i", 0, 0.3658, 0], ["Sc", "8p", 0.2435, 0.1698, 0], ["Ni", "8q", 0.1487, 0.4071, 0.5], ["Cu", "2c", 0.5, 0, 0.5], ["Cu", "8q", 0.1067, 0.266, 0.5], ["Cu", "8q", 0.1325, 0.0771, 0.5]], "relaxed_in": "r²SCAN", "starting_structure": "a calculated one from the Alexandria database"}, "values": {"filled_shells": {"Sc 3d": {"electrons_per_atom": 2.0, "centre_eV": -1.98, "lower_mark_eV": -4.0, "upper_mark_eV": -0.2}, "Ni 3d": {"electrons_per_atom": 8.9, "centre_eV": -2.19, "lower_mark_eV": -3.3, "upper_mark_eV": -1.4}, "Cu 3d": {"electrons_per_atom": 9.7, "centre_eV": -3.24, "lower_mark_eV": -3.8, "upper_mark_eV": -2.3}}, "states_at_the_fermi_level_per_eV_per_atom": 0.67, "mean_states_per_eV_per_atom_in_ranges_from_the_fermi_level": {"−1.5 to 0 eV": 0.58, "−0.3 to 0 eV": 0.66, "0 to 0.3 eV": 0.73, "0 to 1.5 eV": 0.77}, "shares_at_the_fermi_level_percent": {"Sc 3d": 57, "Ni 3d": 7, "Cu 3d": 6, "the rest": 30}, "states_at_the_fermi_level_per_eV_per_atom_of_its_element": {"Sc 3d": 0.84, "Ni 3d": 0.26, "Cu 3d": 0.11}}, "ground_state": {"method": "r²SCAN", "program": "our DFT code", "energy_above_hull_meV_per_atom": 37, "magnetic_order": "none"}, "notes_on_the_results": {"notes": ["Within 1.5 eV of the Fermi level the density of states, per eV and atom and averaged over about 0.1 eV, is highest (0.99) at +0.75 eV. Within 1.5 eV of the Fermi level it is lowest (0.44) at −1.05 eV."]}, "run_times": {"this_property": ["Our DFT code, r²SCAN single point with density of states (24 atoms, 176 k-points, 980-point k-mesh for the density of states): 3.7 min on 16 vCPUs (Intel Xeon)."]}}